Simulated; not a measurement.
{"property": "hyperfine couplings of a paramagnetic defect, as ESR and ENDOR would see them", "host": "bixbyite Y₂O₃", "formula": "Y2O3", "defect": "F on a site of O next to Zr on a site of Y", "symbol": "F_O–Zr_Y", "charge": -1, "spin_S": "1/2", "lies_on": "site 2 of Y's 2 kinds (6 O at a mean 2.28 Å in the crystal)", "method": "Every coupling is calculated by DFT, and not measured, in the plane-wave PAW program VASP 6.6.1 (a patched build), with the tensors as in Szász, Hornos, Marsman and Gali (Phys. Rev. B 88, 075202). Each is under its method's name: the screened hybrid HSE06; DD-PBE0, an unscreened hybrid with a share of 1/ε∞ = 0.267 of exact exchange (with ε∞ from r²SCAN in our DFT code); the meta-GGA r²SCAN; or the GGA PBEsol. With less exact exchange a trapped carrier tends to spread further. The cell has 160 sites, on r²SCAN's lattice from our DFT code, with the Γ point alone, a cutoff of 400 eV and the PAW files F, O, Y_sv and Zr_sv_GW. The starting structure and the spin came from an earlier search over sites, shapes and spins, in r²SCAN and HSE06 in our DFT code. HSE06 relaxed it at that spin, aiming at forces under 0.05 eV/Å. Each method was then made self-consistent at that one structure and spin, from HSE06's orbitals. The contact term includes VASP's perturbative term for the core's polarisation at F and O, which VASP finds with a GGA's potential in every method. It leaves out the frozen core's polarisation at Y and Zr. The calculation is scalar-relativistic, with no spin–orbit coupling, and so has no g shift and no orbital term. It has no vibrations either. Nuclear spins, moments and abundances are from EasySpin's table, after Stone (IAEA INDC(NDS)-0658 and 0650).", "lab_check": "Couplings of a host's own d metal, or of a guest like it, with spin in its d shell are hardly checked, and may be as poor as those of other transition metals. For transition-metal guests' own nuclei, the method missed its check against 28 measured couplings: HSE06's median error in a coupling's size was 39%, with 8 within 30%. DD-PBE0's was 39%, r²SCAN's 51% and PBEsol's 48%. Even the 16 d³ and d⁵ ions of V to Fe, which have little orbital moment, were all too small in size in HSE06, by 30 to 57%. The 5 d⁷ and d⁸ ions of Co, Ni and Cu, whose orbital term is left out, were all too large, by 15 to 216%. For nuclei other than transition-metal guests' own, the method passed its check against 73 measured couplings of 45 centres: HSE06's median error in a coupling's size was 7%, with 65 within 30%. DD-PBE0's was 7%, r²SCAN's 10% and PBEsol's 19%. HSE06's median error in 16 measured quadrupole couplings' sizes was 8%, and 58 of 71 centres had the point group of their source's model. Signs weren't checked, and many of the measured values were read from abstracts or from others' tables. Another 8 measured centres have no finished calculation.", "known_error": "In tests in HSE06 on a few centres, the largest coupling of the atom with the most spin changed by up to 7% in a cell twice as large (5 centres, in SiC, AlN, Si₃N₄ and HfO₂), by up to 3% with a higher cutoff and finer grids (9 centres), and by under 1% when relaxed further (10). In the first two of those tests, weaker couplings changed by up to 11% and 6%. All of those were at the Γ point. For five more centres in smaller cells of InGaZnO₄, In₂O₃ and ZnO, three of them at a mean-value point, the higher cutoff and finer grids changed none by over 4%. In narrower gaps the spin reaches further, and the errors are larger: for Se⁺ in Si, in PBEsol, 512 sites on a mesh changed the nearest Si's coupling by about 20%, and a weaker one by over a factor of two. Each PAW file was tested on a few small radicals or free ions, against all-electron X2C in PySCF in the same functional, with the coupling's operator by our own code. Each isotope below has VASP's error in a for the worst test with s-like spin, and for the worst with pure p or d spin, whose a comes from polarisation alone, where there was such a test. Those errors are percentages of the all-electron HSE06 value, and a positive one lies on the side away from zero. With p or d spin, much of r²SCAN's and PBEsol's difference from HSE06 in a is this error in the core's treatment, so b and the atoms' spins compare the functionals more fairly. The field gradients weren't tested in that way. Quadrupole couplings of B, Zn, Ga, Ge and In may be somewhat off. Searching 61 defects again, with three times the random moves, found a lower state at 7 of their 183 stable charges (4%).", "definitions": "Couplings are for H = S·A·I, with the state's whole spin S, and include the sign of the isotope's magnetic moment. The isotropic part a is the contact term. The axial part b is half of the dipolar principal value of largest size, so an axial tensor has a + 2b along its axis and a − b across it. At g = 2, 28.0 MHz splits a line by 1 mT. Vzz is the electric field gradient's principal value of largest size, and η is |Vxx − Vyy|/|Vzz|. In the methods other than HSE06, b and Vzz are from the principal values whose axes lie nearest to HSE06's. An atom's spin is the net spin, in electrons, of all the space that is nearer to it than to any other atom, so a vacancy's is shared among its neighbours. The parts by angular momentum are those within its PAW sphere, which misses much of a diffuse orbital and can take in some of a neighbour's. Places are in Å from the defect's middle. They and the axes are in the Cartesian frame of the primitive cell below. A small v is a vacancy.", "notes": ["Spin lies in the d shell of Y. Except in high-spin d⁵ and octahedral d³, the missing orbital term can change its couplings by up to a factor of three, or even their sign.", "A small a of Zr is rough, and wasn't used in finding the point group. The couplings were calculated with VASP's fine grid doubled. "], "structure_in_HSE06": {"in_words": "One F lies 0.36 Å from a 4-fold site of O, with 3 Y at 2.27 to 2.38 Å and 2 O at 2.82 to 2.83 Å. One Zr lies 0.52 Å from a 6-fold site of Y, with 5 O at 2.07 to 2.44 Å. Those two atoms are 3.12 Å apart.", "atoms_as_element_x_y_z_spin": ["F -1.09 0.62 -0.93 0.00", "Zr 1.09 -0.62 0.93 0.00", "O -0.39 -1.96 1.49 0.00", "O 1.89 -1.93 -0.47 0.00", "O 2.49 0.58 1.95 0.00", "O -0.31 0.71 1.94 0.04", "Y -1.91 -0.77 -2.53 0.00", "Y -1.75 2.10 0.72 0.20", "Y 0.51 1.95 -2.09 0.00", "O 2.01 0.83 -0.82 0.00", "O -0.35 0.54 -3.65 0.00", "O -0.32 3.32 -0.55 0.04", "O -2.88 -1.86 -0.84 0.00", "O -3.20 3.01 -0.89 0.00", "O -3.24 0.89 -3.28 0.00"]}, "spin_on_all_atoms_by_element": {"HSE06": {"F": 0.0, "O": 0.37, "Y": 0.62, "Zr": 0.0}, "DD-PBE0": {"F": 0.0, "O": 0.37, "Y": 0.62, "Zr": 0.0}, "r²SCAN": {"F": 0.0, "O": 0.37, "Y": 0.62, "Zr": 0.01}, "PBEsol": {"F": 0.01, "O": 0.37, "Y": 0.61, "Zr": 0.01}}, "isotopes": {"¹⁹F": {"I": "1/2", "γ/2π_MHz/T": 40.078, "natural_abundance_percent": 100.0, "tests_on_radicals": {"with s-like spin": {"all_electron_a_in_HSE06_MHz": 999, "VASP's_error_percent": {"HSE06": -1, "r²SCAN": 7, "PBEsol": 0}}, "with pure p spin": {"all_electron_a_in_HSE06_MHz": 153, "VASP's_error_percent": {"HSE06": 32, "r²SCAN": 205, "PBEsol": 59}}, "VASP's_error_in_b_in_HSE06_percent": 1}}, "⁹¹Zr": {"I": "5/2", "γ/2π_MHz/T": -3.975, "Q_barn": -0.176, "natural_abundance_percent": 11.22, "tests_on_radicals": {"with pure d spin": {"all_electron_a_in_HSE06_MHz": 241, "VASP's_error_percent": {"HSE06": 16, "r²SCAN": 58}}, "with s-like spin": {"all_electron_a_in_HSE06_MHz": -255, "VASP's_error_percent": {"HSE06": -12, "r²SCAN": -9, "PBEsol": -10}}, "VASP's_error_in_b_in_HSE06_percent": 0}}, "⁸⁹Y": {"I": "1/2", "γ/2π_MHz/T": -2.095, "natural_abundance_percent": 100.0, "tests_on_radicals": {"with pure d spin": "none", "with s-like spin": {"all_electron_a_in_HSE06_MHz": -782, "VASP's_error_percent": {"HSE06": 3, "r²SCAN": 4, "PBEsol": 3}}, "VASP's_error_in_b_in_HSE06_percent": 8}}, "¹⁷O": {"I": "5/2", "γ/2π_MHz/T": -5.774, "Q_barn": -0.0256, "natural_abundance_percent": 0.038, "tests_on_radicals": {"with s-like spin": {"all_electron_a_in_HSE06_MHz": -275, "VASP's_error_percent": {"HSE06": 3, "r²SCAN": 15, "PBEsol": 6}}, "with pure p spin": {"all_electron_a_in_HSE06_MHz": -58.8, "VASP's_error_percent": {"HSE06": 5, "r²SCAN": 69, "PBEsol": 19}}, "VASP's_error_in_b_in_HSE06_percent": 2}}}, "about_the_shells": "No symmetry was imposed on the runs. The approximate point group has those of the crystal's operations that keep the nearby atoms within 0.07 Å (0.2 Å in a flexible network, if its bonds match), and the main spins and their couplings within 15%, in HSE06 or on a mesh if one was run. Spins and tensors are averaged over it, since the supercell and its k-point often have less symmetry than the defect. Where they split like nuclei by more than that, the group found is too low. A shell is the nuclei of one element that lie about as far from the defect's middle and whose principal values match within about 5% of the largest, by symmetry or by chance. Its values are their mean, and its place, neighbours and axis are those of one of them. Only the defect's own atoms, those with the most spin and the most strongly coupled are given, and none that lies nearly as close to the defect's image in the next cell. The values are for one frozen structure, whose spin can be gathered on fewer atoms than ESR finds. A real centre that hops or tunnels between like distortions shows their average, and one on another of the host's sites may differ.", "approximate_point_group": "C1", "shells": [{"nucleus": "¹⁹F", "count": 1, "role": "the defect's own", "place_Å": "-1.09 0.62 -0.93", "from_the_nearest_atom_with_the_most_spin_Å": 2.31, "neighbours": "3 Y at 2.27 to 2.38 Å", "spin_on_each_atom": {"HSE06": 0.004, "DD-PBE0": 0.004, "r²SCAN": 0.004, "PBEsol": 0.005}, "spin_in_its_sphere_in_HSE06": {"p": 0.001}, "isotropic_a_MHz": {"HSE06": 10.9, "DD-PBE0": 10.6, "r²SCAN": 13.3, "PBEsol": 13.5}, "core's_part_of_a_in_HSE06_MHz": -1.13, "axial_b_MHz": {"HSE06": 2.05, "DD-PBE0": 1.98, "r²SCAN": 2.57, "PBEsol": 2.64}, "principal_values_in_HSE06_MHz": [14.9, 10.0, 7.61], "axis_of_b_in_HSE06": "0.98 -0.10 -0.16"}, {"nucleus": "⁹¹Zr", "count": 1, "role": "the defect's own", "place_Å": "1.09 -0.62 0.93", "from_the_nearest_atom_with_the_most_spin_Å": 3.94, "neighbours": "5 O at 2.07 to 2.44 Å", "spin_on_each_atom": {"HSE06": 0.004, "DD-PBE0": 0.004, "r²SCAN": 0.005, "PBEsol": 0.009}, "spin_in_its_sphere_in_HSE06": {"d": 0.003}, "isotropic_a_MHz": {"HSE06": -0.44, "DD-PBE0": -0.48, "r²SCAN": -0.47, "PBEsol": 0.77}, "axial_b_MHz": {"HSE06": -0.19, "DD-PBE0": -0.19, "r²SCAN": -0.19, "PBEsol": -0.33}, "principal_values_in_HSE06_MHz": [-0.82, -0.38, -0.12], "axis_of_b_in_HSE06": "-0.65 0.74 0.16", "quadrupole_coupling_eQVzz/h_MHz": {"HSE06": -75.3, "DD-PBE0": -75.8, "r²SCAN": -76.6, "PBEsol": -70.4}, "η_in_HSE06": 0.41}, {"nucleus": "⁸⁹Y", "count": 1, "role": "the one with the most spin in HSE06", "place_Å": "-1.75 2.10 0.72", "neighbours": "5 O at 2.22 to 2.35 Å and 1 F at 2.31 Å", "spin_on_each_atom": {"HSE06": 0.202, "DD-PBE0": 0.202, "r²SCAN": 0.202, "PBEsol": 0.191}, "spin_in_its_sphere_in_HSE06": {"s": 0.012, "p": 0.026, "d": 0.104, "f": 0.003}, "isotropic_a_MHz": {"HSE06": -53.0, "DD-PBE0": -53.3, "r²SCAN": -49.9, "PBEsol": -54.7}, "axial_b_MHz": {"HSE06": -2.93, "DD-PBE0": -2.99, "r²SCAN": -2.92, "PBEsol": -2.77}, "principal_values_in_HSE06_MHz": [-58.9, -50.4, -49.9], "axis_of_b_in_HSE06": "0.56 0.52 0.64"}, {"nucleus": "⁸⁹Y", "count": 1, "place_Å": "1.13 2.04 3.14", "from_the_nearest_atom_with_the_most_spin_Å": 3.77, "neighbours": "6 O at 2.24 to 2.39 Å", "spin_on_each_atom": {"HSE06": 0.145, "DD-PBE0": 0.145, "r²SCAN": 0.142, "PBEsol": 0.137}, "spin_in_its_sphere_in_HSE06": {"s": 0.006, "p": 0.022, "d": 0.067, "f": 0.004}, "isotropic_a_MHz": {"HSE06": -26.9, "DD-PBE0": -27.1, "r²SCAN": -24.1, "PBEsol": -28.2}, "axial_b_MHz": {"HSE06": -3.0, "DD-PBE0": -3.05, "r²SCAN": -3.19, "PBEsol": -2.81}, "principal_values_in_HSE06_MHz": [-32.9, -24.3, -23.4], "axis_of_b_in_HSE06": "-0.55 0.65 -0.53"}, {"nucleus": "⁸⁹Y", "count": 1, "place_Å": "-1.75 4.53 3.52", "from_the_nearest_atom_with_the_most_spin_Å": 3.71, "neighbours": "6 O at 2.24 to 2.38 Å", "spin_on_each_atom": {"HSE06": 0.133, "DD-PBE0": 0.133, "r²SCAN": 0.13, "PBEsol": 0.125}, "spin_in_its_sphere_in_HSE06": {"s": 0.005, "p": 0.021, "d": 0.061, "f": 0.005}, "isotropic_a_MHz": {"HSE06": -21.5, "DD-PBE0": -21.7, "r²SCAN": -18.4, "PBEsol": -22.2}, "axial_b_MHz": {"HSE06": -2.92, "DD-PBE0": -2.97, "r²SCAN": -3.08, "PBEsol": -2.72}, "principal_values_in_HSE06_MHz": [-27.3, -19.0, -18.1], "axis_of_b_in_HSE06": "0.68 -0.54 -0.49"}, {"nucleus": "¹⁷O", "count": 1, "place_Å": "-0.44 2.92 4.48", "from_the_nearest_atom_with_the_most_spin_Å": 4.07, "neighbours": "4 Y at 2.22 to 2.30 Å", "spin_on_each_atom": {"HSE06": 0.07, "DD-PBE0": 0.071, "r²SCAN": 0.069, "PBEsol": 0.064}, "spin_in_its_sphere_in_HSE06": {"s": 0.002, "p": 0.015}, "isotropic_a_MHz": {"HSE06": -17.2, "DD-PBE0": -17.7, "r²SCAN": -19.3, "PBEsol": -14.6}, "core's_part_of_a_in_HSE06_MHz": 2.34, "axial_b_MHz": {"HSE06": -3.75, "DD-PBE0": -3.85, "r²SCAN": -4.14, "PBEsol": -3.24}, "principal_values_in_HSE06_MHz": [-24.7, -13.8, -13.2], "axis_of_b_in_HSE06": "-0.06 -0.17 0.98", "quadrupole_coupling_eQVzz/h_MHz": {"HSE06": 0.91, "DD-PBE0": 0.93, "r²SCAN": 0.99, "PBEsol": 0.91}, "η_in_HSE06": 0.81}, {"nucleus": "⁸⁹Y", "count": 1, "place_Å": "0.76 4.91 0.64", "from_the_nearest_atom_with_the_most_spin_Å": 3.76, "neighbours": "6 O at 2.23 to 2.36 Å", "spin_on_each_atom": {"HSE06": 0.117, "DD-PBE0": 0.117, "r²SCAN": 0.115, "PBEsol": 0.111}, "spin_in_its_sphere_in_HSE06": {"s": 0.004, "p": 0.018, "d": 0.054, "f": 0.004}, "isotropic_a_MHz": {"HSE06": -17.8, "DD-PBE0": -18.0, "r²SCAN": -14.8, "PBEsol": -18.9}, "axial_b_MHz": {"HSE06": -2.48, "DD-PBE0": -2.52, "r²SCAN": -2.63, "PBEsol": -2.33}, "principal_values_in_HSE06_MHz": [-22.7, -15.7, -14.8], "axis_of_b_in_HSE06": "-0.54 -0.49 0.68"}, {"nucleus": "¹⁷O", "count": 1, "place_Å": "-0.83 5.86 1.96", "from_the_nearest_atom_with_the_most_spin_Å": 4.06, "neighbours": "4 Y at 2.23 to 2.28 Å", "spin_on_each_atom": {"HSE06": 0.061, "DD-PBE0": 0.062, "r²SCAN": 0.06, "PBEsol": 0.056}, "spin_in_its_sphere_in_HSE06": {"s": 0.002, "p": 0.013}, "isotropic_a_MHz": {"HSE06": -14.2, "DD-PBE0": -14.6, "r²SCAN": -16.1, "PBEsol": -11.9}, "core's_part_of_a_in_HSE06_MHz": 2.09, "axial_b_MHz": {"HSE06": -3.3, "DD-PBE0": -3.39, "r²SCAN": -3.68, "PBEsol": -2.83}, "principal_values_in_HSE06_MHz": [-20.8, -11.1, -10.7], "axis_of_b_in_HSE06": "-0.22 0.97 -0.12", "quadrupole_coupling_eQVzz/h_MHz": {"HSE06": -0.83, "DD-PBE0": -0.83, "r²SCAN": -0.88, "PBEsol": -0.82}, "η_in_HSE06": 0.76}], "agreement_between_methods": {"about": "Each is against HSE06. The overlap is 1 − Σ|s − s′|/Σ(|s| + |s′|) over all atoms, and is 1 where their spins are the same. The counts and the mean are over the shells above that have a principal value of 5 MHz or more in HSE06, and the mean is of the changes' sizes, in the principal value whose axis lies nearest to that of HSE06's largest. DD-PBE0 has nearly HSE06's share of exact exchange in this host, so their agreement is little test.", "DD-PBE0": {"overlap_of_the_atoms'_spins": 1.0, "shells_with_the_same_sign_of_a": "7 of 7", "same_strongest_shell": true, "mean_change_in_the_largest_principal_value_percent": 2}, "r²SCAN": {"overlap_of_the_atoms'_spins": 0.99, "shells_with_the_same_sign_of_a": "7 of 7", "same_strongest_shell": true, "mean_change_in_the_largest_principal_value_percent": 12}, "PBEsol": {"overlap_of_the_atoms'_spins": 0.94, "shells_with_the_same_sign_of_a": "7 of 7", "same_strongest_shell": true, "mean_change_in_the_largest_principal_value_percent": 10}}, "host_crystal": {"space_group": "Ia-3", "primitive_cell_Å": ["5.3045 5.3045 5.3045", "5.3045 -5.3045 -5.3045", "-5.3045 5.3045 -5.3045"], "supercell_matrix": [[-1, 1, 0], [0, -1, 1], [1, 2, 1]], "nearest_image_Å": 15}, "run_times": ["a rough start in PBEsol or PBEsol+U, an HSE06 relaxation, and the couplings in HSE06 and then in the three other methods, in VASP (160 atoms): 7,265 s on 32 vCPUs (Intel Xeon)."]}